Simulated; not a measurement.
{"molecule": "SiHCl2I", "what": "The cross section and rate for the ionisation of dichloroiodosilane by electrons, with its polarisability, in the gas", "formula": "HCl2ISi", "about": "Each species is calculated as one molecule in vacuum, in its lowest form found. Molecules are chosen to fill series, and some have never been made.", "series": ["The ions of SiCl2IX, in the gas", "The ions of SiHIX2, in the gas", "The ions of SiHCl2X, in the gas", "The ions of SiHClₙI, in the gas"], "method": {"structure": "The lowest form found of the neutral, a singlet, from starts that the learned potential OrbMol-v2 proposed. It was relaxed in ωB97X-D3(BJ), in PySCF.", "cross_section": "The binary-encounter-Bethe (BEB) model of Kim and Rudd (Phys. Rev. A 50, 3954), a formula with no fitted constant, on the binding and kinetic energies of Hartree–Fock orbitals from PySCF 2.15.1. Those are in def2-TZVP. The level with the largest share (92%) of the orbital that ωB97X-D3(BJ)'s ion lacks is moved to ωB97M-V's vertical ionisation energy, as is any that lies above that, and the others keep Hartree–Fock's energies, which are often too deep. The rates depend strongly on those levels, so they're rougher than the peak. It's the total over all the ions that a collision gives, but leaves out excitation followed by autoionisation. Orbitals of like energies are listed together. Atoms beyond Ne have that basis uncontracted, and SBKJC core potentials, after Huo and Kim (Chem. Phys. Lett. 319, 576). Ionisation from those cores is left out.", "on_G₀W₀'s_levels": "The same sum, on ωB97X-D3(BJ)'s orbitals in that basis, with their binding energies from PySCF's G₀W₀ (density-fitted, by analytic continuation), and with no level moved. Each estimates a band of the photoelectron spectrum, without spin–orbit coupling, though beyond about 20 eV a real band often breaks up into satellites. Levels that DFT puts deeper than 40 eV only keep DFT's energies, and are marked so. A level's make-up is Löwdin's, in the free atoms' orbitals.", "dipole_and_polarisability": "ωB97M-V without its VV10 term, in PySCF, with all electrons in x2c-TZVPPall and diffuse functions. The polarisability is the electronic part alone, from the dipole in small static fields."}, "checks_against_measurements": ["On 13 measured peak cross sections of main-group molecules (etchants, CO2 and halides of Si, Ga, Ge and Sn), BEB on Hartree–Fock's levels is off by a mean of 1.54 Å² (20.6%), and it misses the limits that were set beforehand (20% in values, 50% in their differences, and 85% of those with the right sign). Its mean signed error is -9.8%, and its largest is 3.71 Å². Its differences between related molecules are 38% off, and 10 of the 11 that are clearly not zero have the right sign. On those 13, BEB on G₀W₀'s levels is off by 22.7%, and misses the limits too. On 7 more (alcohols, oxides of nitrogen and C2H2), which are too few to judge, the two are off by 12.5% and 20.6%, or 16.1% and 19.5% with a rough value for SiMe4.", "The rates, and the cross sections away from the peak, aren't checked.", "On 240 measured photoelectron bands up to 20 eV, of 50 small closed-shell molecules with no metal (matched in order), G₀W₀ is off by a mean of 0.24 eV (1.6%) and at most 1.0 eV, which passes the limit of 3% that was set beforehand. On 58 measured first bands of closed shells, many with heavy atoms, G₀W₀ is off by a mean of 0.15 eV (1.3%) and at most 0.5 eV, which passes the limit of 3% that was set beforehand. Radicals' aren't checked.", "On 16 measured polarisabilities (of hydrides, halides, three metallocenes and OsO4), ωB97M-V is off by a mean of 0.31 Å³ (3.6%), which passes the limit of 6% that was set beforehand, as do its trends. It had no case like this one, so this counts as unchecked."], "vertical_ionisation_energy_eV": {"ωB97M-V": 10.04, "PBE0-D3(BJ)": 9.97, "r²SCAN-D4": 9.86, "B2GP-PLYP-D3(BJ)": 10.05, "CCSD(T)": 10.12}, "Hartree–Fock_orbitals_[binding_eV,kinetic_eV,electrons]": [[10.7, 14.0, 4, "moved to the ionisation energy"], [12.2, 19.4, 2], [13.0, 24.3, 2], [13.4, 22.5, 4], [14.7, 18.1, 2], [15.6, 22.2, 2], [15.7, 17.4, 2], [19.4, 14.6, 2], [25.2, 10.0, 2], [30.2, 14.9, 2], [31.0, 12.9, 2]], "BEB_cross_section_Å²": {"12 eV": 0.785, "15 eV": 2.61, "20 eV": 6.21, "30 eV": 10.7, "50 eV": 13.9, "70 eV": 14.1, "100 eV": 13.2, "200 eV": 9.94, "500 eV": 5.57, "1000 eV": 3.31}, "its_peak": {"eV": 63, "Å²": 14.2}, "BEB_rate_coefficient_for_Maxwellian_electrons_m³_per_s": {"kT = 2 eV": {"value": 4.3e-16, "with_the_methods'_highest_and_lowest_ionisation_energies": [4.1e-16, 4.7e-16]}, "kT = 3 eV": {"value": 3.5e-15, "with_the_methods'_highest_and_lowest_ionisation_energies": [3.4e-15, 3.7e-15]}, "kT = 5 eV": {"value": 2.2e-14, "with_the_methods'_highest_and_lowest_ionisation_energies": [2.2e-14, 2.3e-14]}, "kT = 10 eV": {"value": 1.1e-13, "with_the_methods'_highest_and_lowest_ionisation_energies": [1.1e-13, 1.1e-13]}}, "on_G₀W₀'s_levels": {"G₀W₀_levels_[binding_eV,kinetic_eV,electrons,make-up]": [[10.4, 14.5, 4, "90% I 5p"], [11.7, 20.5, 2, "48% Cl 3p, 32% I 5p"], [12.3, 24.3, 2, "96% Cl 3p"], [12.7, 22.5, 4, "88% Cl 3p"], [13.9, 17.4, 2, "51% Cl 3p, 23% I 5p"], [14.7, 17.2, 2, "44% Cl 3p, 29% Si 3p"], [14.7, 22.1, 2, "79% Cl 3p"], [18.0, 14.6, 2, "31% Cl 3p, 28% Si 3s"], [21.8, 10.3, 2, "79% I 5s"], [25.6, 15.0, 2, "85% Cl 3s"], [26.3, 12.8, 2, "76% Cl 3s"]], "BEB_cross_section_Å²": {"12 eV": 0.608, "15 eV": 2.76, "20 eV": 6.69, "30 eV": 11.6, "50 eV": 14.9, "70 eV": 15.2, "100 eV": 14.2, "200 eV": 10.6, "500 eV": 5.9, "1000 eV": 3.5}, "its_peak": {"eV": 62, "Å²": 15.2}, "BEB_rate_coefficient_for_Maxwellian_electrons_m³_per_s": {"kT = 2 eV": 4.1e-16, "kT = 3 eV": 3.5e-15, "kT = 5 eV": 2.3e-14, "kT = 10 eV": 1.2e-13}, "agreement": "Its first level, at 10.38 eV, is 1% above ωB97M-V's vertical ionisation energy without its spin–orbit shift. Its peak is 7% above that on Hartree–Fock's levels, and its rate at kT = 3 eV is 1% above theirs."}, "in_ωB97M-V": {"dipole_moment_D": 0.72, "mean_polarisability_Å³": 12.9}, "atoms_in_ωB97X-D3(BJ)_Å": "Si 0.000 0.000 0.000; H 1.080 -0.796 -0.594; Cl 0.613 1.928 0.177; Cl -0.430 -0.731 1.845; I -1.951 -0.101 -1.385", "run_times": ["ωB97X-D3(BJ) relaxations of a neutral species, with its vibrations, and its single points in four functionals and with spin–orbit coupling, and its ions at that structure, its Hartree–Fock orbitals and its dipole in small fields, in PySCF (5 atoms): 340 s on 4 vCPUs (AMD EPYC).", "ωB97X-D3(BJ) single points of a neutral and its cation, with the neutral's Hartree–Fock orbitals and G0W0 levels, in PySCF (5 atoms): 65 s on 4 vCPUs (AMD EPYC)."]}